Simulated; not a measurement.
{"formula": "Sc8CP3Se3", "space_group": "R-3m", "property": "optical response and colour of a metal", "method": {"name": "r²SCAN", "program": "dft", "known_error": "In our tests on 21 metals, its reflectance near 633 nm missed the measured one by 4 percentage points in the median, but by 19 to 28 in copper, TiN and AuAl₂, and in an earlier test by 38 in VN."}, "notes": ["The spectrum is that of independent particles, without local fields or spin–orbit coupling. The free electrons' damping isn't calculated, but taken as 0.1 eV. The transitions between bands are smeared by 0.1 eV, and their lifetimes, which would smooth peaks and dips, are left out.", "A reflectance is a flat surface's at normal incidence, and the colour is that of its mirror reflection in daylight. They and ε are means over polarisations. The film is free-standing and has that mean ε, and the sunlight is AM1.5G. The sphere is far smaller than the wavelength, and a value for a range is a mean over photon energy. The dip is the lowest clear local minimum from 390 to 750 nm, and its place is only rough.", "The lowest plasmon is taken as the first energy at which ε₁ rises through zero with an ε₂ under 2, or under 5 if that zero is sharp. The strongest peak of energy loss can lie far higher. Over 8 eV ε₁ often grazes zero, so the plasmon can be many eV wide, and another zero could have counted. Its energy hasn't been tested against measurement."], "values": {"unscreened_plasma_energy_of_free_electrons_eV": 2.98, "least_unscreened_plasma_energy_over_polarisations_eV": 2.27, "polarisation_of_plasmon_and_onset": "across c", "lowest_plasmon_eV": 17.76, "interband_onset_eV": null, "reflectance_percent": {"450 nm": 34, "550 nm": 25, "633 nm": 24, "650 nm": 24}, "permittivity_at_633_nm": {"ε1": 5.3, "ε2": 5.0}, "dip_in_reflectance": {"wavelength_nm": 690, "reflectance_percent": 23}, "interband_ε2": {"0.5 eV": 22, "0.75 eV": 5.9, "1 eV": 6.4, "1.25 eV": 6.5, "1.5 eV": 6.0, "2 eV": 4.9, "3 eV": 8.6, "5 eV": 8.1}, "colour_CIELAB": {"L*": 58, "a*": 0, "b*": -11, "C*": 11}, "sunlight_absorbed_by_an_opaque_piece_percent": 62, "daylight_through_a_10_nm_film_percent": 57, "width_of_hyperbolic_range_eV": 0.0, "absorption_of_a_small_sphere_in_water_um2_per_um3": {"400 to 700 nm": 11, "700 to 1350 nm": 14}, "mean_interband_ε2_from_800_to_2500_nm": 7.6}, "structure": {"cell": {"a": 7.449, "c": 18.734}, "sites": [["Sc", "6c", 0, 0, 0.2587], ["Sc", "18h", 0.1506, 0.8494, 0.0695], ["C", "3a", 0, 0, 0], ["P", "9e", 0.5, 0, 0], ["Se", "9d", 0.5, 0, 0.5]], "relaxed_in": "r²SCAN", "starting_structure": "a calculated one from the Alexandria database"}, "ground_state": {"method": "r²SCAN", "program": "dft", "energy_above_hull_meV_per_atom": 53, "magnetic_order": "none"}, "notes_on_the_results": {"notes": ["The free electrons' plasma energy is 2.98 eV (3.3 across c and 2.3 along c). The plasmon is given for light polarised across c, where the crystal conducts best. That polarisation's ε₁ first rises through zero at 1.49 eV, but with an ε₂ of 5.2 that is too damped to count as a plasmon. The lowest zero that is sharp, or has little loss, is the plasmon at 17.76 eV.", "Up to 8 eV, the mean ε₂ of the transitions between bands has a local peak of 11 at 3.4 eV. For light polarised across c, the ε₂ of the transitions between bands is already over 1 at 0.3 eV, the lowest energy that is looked at, so no onset is given. A clear window, in which it stays under 1 just above the plasmon, is looked for only where the plasmon lies under 5 eV.", "At 633 nm, depending on the polarisation, it reflects 22% across c and 29% along c, a contrast of 7 points.", "Between 0.5 and 5 eV, a small sphere of it in water absorbs with its most prominent peak at 1.36 eV, where its cross-section for each volume is 17 μm² per μm³ and ε is −1.4 + 5.8i for the polarisation that absorbs most. By 5 eV that cross-section has risen further, to 45. The sphere's plasmon needs ε₁ near −3.5 and a small ε₂.", "From 5.69 eV to 6.38 eV, ε₁ is negative for one polarisation and positive for another, and that is the widest of several such stretches. But to count as hyperbolic it has to be larger in size than ε₂ in both, and no such range is 0.05 eV wide. Within that stretch it comes nearest at 5.83 eV, where ε is −0.97 + 7.3i across c and 0.86 + 6.4i along c."]}, "run_times": {"this_property": ["r²SCAN single point with independent-particle optics (15 atoms, 6×6×6 k-mesh, 205 bands, k·p interpolation between the k-points): 79 s on 4 vCPUs (AMD EPYC)."]}}